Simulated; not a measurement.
{"formula": "Sr2CaWO6", "space_group": "I4/m", "property": "point defect", "of": {"defect": "Sr on Ca's site"}, "method": {"name": "DD-RSH-CAM supercell at one k-point, with the atoms held where r²SCAN left them after a search in PBEsol, and corrected for its size", "program": "VASP 6.6.1, with our DFT code for the band gap and the permittivities, and pydefect 0.10.1 for the correction"}, "notes": ["Charges from +2 to −2 were calculated, in a supercell of 60 atoms whose images lie 10.0 Å apart. There, at one mean-value k-point, away from Γ, VASP relaxed 17 defect structures with PBEsol, and then, with r²SCAN, the best at each charge that the defect held. A relaxation stops, often at its first step in the second functional, once it is predicted to gain under 4 meV more in the first or 8 meV in the second, and that gain is counted. One that runs out of steps may have up to 50 meV left. The size correction (after Kumagai and Oba) uses a static permittivity of 18 to 32 by axis.", "An electron that might trap itself beside it wasn't sought. This Sr has no valence electron left to give once the defect's charge is 0, so at +2 the further holes are on the host's atoms. Only the nearest neighbours are listed, so longer bonds may be left out.", "The remaining notes are on the crystal's structure and ground state.", "A real form can lie above another if it is made at high pressure or temperature. DFT can also misrank two forms, as r²SCAN puts rutile above anatase, and hcp Co above bcc.", "In a wide-gap oxide of Ti, V, Nb, Ta, Mo or W, the gap in r²SCAN is typically 0 to 15% below the measured edge of absorption, by our tests."], "caution": "Some of these results are doubtful; see the notes after them.", "structure": {"cell": {"a": 5.754, "c": 8.355}, "sites": [["Sr", "4d", 0, 0.5, 0.25], ["Ca", "2a", 0, 0, 0], ["W", "2b", 0, 0, 0.5], ["O", "4e", 0, 0, 0.2694], ["O", "8h", 0.2091, 0.3366, 0]], "relaxed_in": "r²SCAN", "starting_structure": "a calculated one from the Materials Project"}, "values": {"host_band_gap_eV": 5.89, "stable_charges": [2, 1, 0], "transition_levels": [{"charges": "+2/+1", "above_valence_band_eV": 1.72, "below_conduction_band_eV": 4.17}, {"charges": "+1/0", "above_valence_band_eV": 2.21, "below_conduction_band_eV": 3.68}]}, "ground_state": {"method": "r²SCAN", "program": "our DFT code", "energy_above_hull_meV_per_atom": 17, "magnetic_order": "none"}, "notes_on_the_results": {"notes": ["The perfect crystal gains by a distortion that a defect or a carrier set off in another calculation, so it is probably unstable at 0 K, and these numbers are for the undistorted form.", "VASP then ran DD-RSH-CAM on three of the defect's structures and on the perfect cell, with the atoms held. Those are the states that were stable in r²SCAN or might become so, and the hybrid hasn't tested any other charge. The valence-band top is the perfect cell's highest level, moved by r²SCAN's step from its k-point to the true top, and the gap of 5.9 eV is DD-RSH-CAM's by our DFT code. These values leave out spin–orbit coupling, which narrows the ground state's gap by 0.03 eV. DD-RSH-CAM's share of exact exchange falls from 100% at short range to 25% at long range, which is the inverse of the crystal's electronic permittivity, and is half way between at 0.3 Å. Where a band edge is made of d levels whose shell isn't full, DD-RSH-CAM's gap can be far too wide: by 1 to 3 eV in the monoxides from MnO to NiO (Liu et al., 2020, J. Phys.: Condens. Matter 32, 015502). In our tests it is 0.7 eV too wide in TiO₂, whose shell is empty, and in LiCoO₂, whose cobalt has no moment, it is 6.5 eV where HSE06 gives 4.2.", "As the Fermi level rises through the gap, the defect's charge goes from +2 to +1, then 0. (+2/+1) lies 1.72 eV above the valence-band top and 4.17 eV below the conduction-band bottom. (+1/0) lies 2.21 eV above the valence-band top and 3.68 eV below the conduction-band bottom. No negative state was found to be stable in the gap.", "Counting from the valence-band top, the study from r²SCAN's energies, in HSE06's gap of 4.5 eV, has (+2/+1) unsettled at 0.56 eV; (+1/0) at 1.25 eV. That puts (+1/0) 3.28 eV below HSE06's conduction-band bottom. That study's energy at a charge of +1 isn't plain r²SCAN's, whose self-interaction tends to spread a carrier. The trapped hole's energy is taken from its orbital, as calculated in the same structure without that carrier.", "At a charge of 0, it has 6 O at 2.37 Å, where Ca had 6 O at 2.25 to 2.28 Å. At a charge of +1, with one unpaired electron and 68% of the atoms' spin on one O, it has 6 O at 2.36 to 2.50 Å, where Ca had 6 O at 2.25 to 2.28 Å, and lies 0.3 Å off the site. At a charge of +2, it has 6 O at 2.33 to 2.44 Å, where Ca had 6 O at 2.25 to 2.28 Å, and one O atom has moved 1.2 Å off its site, and two O have formed a bond of 1.47 Å.", "At a charge of +1, DD-RSH-CAM leaves a force of 1.1 eV/Å, net of any in the perfect cell, on an atom, so that state might gain up to some tenths of an eV by relaxing. With self-interaction taken out, the study in r²SCAN traps a hole 1.25 eV from the valence-band top, at a charge of +1. Methods can differ by half an eV or more on such a carrier, even on one structure.", "In the study in r²SCAN, the last hole at a charge of +2 is bound hardly more deeply, if at all, than one that traps itself in the perfect crystal, which gains 0.90 eV with its self-interaction avoided. So it may belong or pass to the host, and that charge may not be stable.", "The remaining notes are on the crystal's structure and ground state.", "The crystal lies 17 meV per atom above another structure of this formula, a measured one (COD 2104688) in space group P2_1/c."], "on_the_method": {"known_error": "This sort of defect wasn't checked systematically, but donors' levels deeper than 0.1 eV were 0.4 eV from measured ones on average, and anion vacancies' 0.2 eV."}}, "run_times": {"this_property": ["Our DFT code, r²SCAN DFPT permittivity and Born charges with their ground state (10 atoms, 4×4×4 k-mesh, further k-points of its own for the field's response): 8 s on 16 vCPUs (AMD EPYC).", "Our DFT code, RPA@r²SCAN dielectric matrix at one q-point with its ground state (10 atoms, 4 k-points, 1,241 empty bands, 150 eV screening cutoff): 13 s on 16 vCPUs (AMD EPYC).", "Our DFT code, DD-RSH-CAM single point (10 atoms, 4×4×4 k-mesh): 20 s on 16 vCPUs (AMD EPYC).", "Our DFT code, DD-RSH-CAM's screened stand-in single point with band energies (10 atoms, 4×4×4 k-mesh, bands at 3 k-points): 45 s on 16 vCPUs (AMD EPYC).", "Our DFT code, HSE06 single point with band energies (10 atoms, 4×4×4 k-mesh, bands at 3 k-points): 25 s on 16 vCPUs (AMD EPYC).", "Our DFT code, r²SCAN single point with band energies (10 atoms, 5×5×5 k-mesh, bands at 4 k-points): 8 s on 4 vCPUs (AMD EPYC).", "Our DFT code, r²SCAN DFPT Γ-point phonons, permittivity and Born charges with their ground state (10 atoms, 4×4×4 k-mesh, further k-points of its own for the field's response): 13 s on 16 vCPUs (AMD EPYC).", "pydefect, finite-size charge corrections, 21 runs: 2 to 3 s each on 4 vCPUs, summing to 43 s.", "Its runs, timed or not, include those on the perfect crystal, and the semilocal search for the defect's structures."]}}